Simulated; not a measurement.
{"formula": "KSn2(PO4)3", "space_group": "R-3c", "property": "effective masses", "method": {"name": "r²SCAN without spin–orbit coupling or phonons, as the bare bands' conductivity masses, averaged over each edge's carriers at 300 K", "program": "The DFT code and BoltzTraP2 26.3.1", "known_error": "In our tests against HSE06 with spin–orbit coupling, r²SCAN's mean masses were 8% off for the electrons of 12 semiconductors and 13% off for the holes of nine, which were mostly too light."}, "notes": ["A carrier's mass is the harmonic mean over directions.", "The distance to the next band is the least at one k-point, among the states within 0.1 eV of the edge.", "The remaining notes are on the crystal's structure and ground state.", "The gap in r²SCAN is typically 20 to 30% too narrow, by our tests."], "caution": "The crystal's structure or ground state is in some doubt; see the notes after the results.", "values": {"electron_mass_mₑ": 0.44, "electron_density_of_states_mass_mₑ": 0.44, "effective_density_of_conduction_states_at_300_K_per_cm3": 7.2e+18, "conduction_bottom_at": "Γ", "distance_to_the_next_conduction_band_eV": 0.81, "hole_mass_mₑ": 2.6, "hole_masses_by_direction_mₑ": {"in the ab plane": 2.0, "along c": 6.2}, "hole_density_of_states_mass_mₑ": 2.7, "effective_density_of_valence_states_at_300_K_per_cm3": 1.1e+20, "valence_top_at": "Γ", "distance_to_the_next_valence_band_eV": 0.05}, "structure": {"cell": {"a": 8.552, "c": 23.658}, "sites": [["K", "6b", 0, 0, 0], ["Sn", "12c", 0, 0, 0.1513], ["P", "18e", 0.2883, 0, 0.25], ["O", "36f", 0.0252, 0.1944, 0.9035], ["O", "36f", 0.0556, 0.2188, 0.1984]], "relaxed_in": "r²SCAN", "starting_structure": "a calculated one from the Materials Cloud three-dimensional crystals database, as copied in the data set Massive Atomic Diversity"}, "ground_state": {"method": "r²SCAN", "program": "dft", "energy_above_hull_meV_per_atom": 8, "magnetic_order": "none"}, "notes_on_the_results": {"notes": ["The remaining notes are on the crystal's structure and ground state.", "The crystal lies 8 meV per atom above another structure of this formula, a measured one (COD 2230978) in space group R-3."]}, "run_times": {"this_property": ["r²SCAN single point with band energies, 6 runs (36 atoms, 25 k-points): from 9 s (bands at 17 k-points) to 54 s (bands at 320 k-points) on 16 vCPUs (AMD EPYC), summing to 2.9 min.", "BoltzTraP2, band interpolation and Boltzmann transport (36 atoms, 7 bands, 228 irreducible k-points): 5 s on 4 vCPUs (AMD EPYC).", "Together these used 47 vCPU-minutes."]}}